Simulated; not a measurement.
{"formula": "Ti4W2Ge3C3", "space_group": "C2/c", "property": "relaxed structure and formation energy", "method": {"name": "r²SCAN", "program": "dft", "known_error": "On alloys and other crystals with few anions or none in our tests, it missed measured formation enthalpies by 0.05 eV per atom and volumes by 1.5% on average. Its competing phases and elements may have used any of our builds. Put on one zero, their energies agreed within 0.13 meV per atom in nine of ten, but about one magnetic run in fifty ended in another state."}, "notes": ["A learned potential took the relaxation's first steps, and DFT finished it. No distortion of lower symmetry was looked for, except any that an order of spins or orbitals brings, so the crystal may be unstable against one.", "The values with spin–orbit coupling rest on a further run, with no atom moved. All the others leave it out.", "The hull is built from a list of measured and predicted phases of these elements, in the same method. Most of those were relaxed by a learned potential and then loosely by DFT, which in a few left the potential's cell as it was.", "In our tests the cohesive energies of 22 transition metals missed by 0.4 eV per atom on average, and a compound carries its elements' errors in proportion.", "The states at the Fermi level are averaged over about 0.1 eV.", "A label such as Ti1 counts that element's sites, in the structure's order.", "The formation energy is relative to ω-Ti (lower in r²SCAN than its usual form), bcc W, diamond Ge and graphite.", "Our list of phases has no other structure of this formula, so none was compared."], "values": {"formation_energy_eV_per_atom": -0.61, "energy_above_hull_meV_per_atom": 35, "cohesive_energy_eV_per_atom": 6.37, "band_gap_eV": 0.0, "states_at_fermi_level_per_eV_per_atom": 0.48, "unenhanced_sommerfeld_coefficient_mJ_per_K2_per_mol_of_atoms": 1.14, "density_g_per_cm3": 8.52, "volume_Å3_per_atom": 13.2, "magnetic_order": "none", "formation_energy_with_spin_orbit_eV_per_atom": -0.603, "band_gap_with_spin_orbit_eV": 0.0, "states_at_fermi_level_with_spin_orbit_per_eV_per_atom": 0.48, "dimensions_of_bonding": 3, "is_polar": false, "nearest_neighbours_Å": {"W–C": 2.07, "Ti–C": 2.11, "W–Ge": 2.69}, "neighbours": {"Ti1 and Ti2": "3 C at 2.11 to 2.16 Å, 3 Ge at 2.69 to 2.71 Å, 4 W at 2.88 to 3.15 Å and 5 Ti at 2.94 to 3.14 Å", "W": "3 C (1 at 2.07, 1 at 2.12 and 1 at 2.13 Å), 3 Ge (2 at 2.69 and 1 at 2.72 Å), 1 W at 2.84 Å and 8 Ti at 2.88 to 3.15 Å", "Ge1 and Ge2": "2 W at 2.69 to 2.72 Å, 4 Ti at 2.69 to 2.71 Å and 2 Ge at 2.98 Å", "C1": "2 W at 2.07 Å and 4 Ti (2 at 2.15 and 2 at 2.16 Å) [CW₂Ti₄ octahedron, angles 86 to 94°]", "C2": "4 Ti (1 at 2.11, 1 at 2.12 and 2 at 2.15 Å) and 2 W at 2.12 and 2.13 Å [CTi₄W₂ octahedron, angles 84 to 95°]"}, "lowest_mixture_of_other_formulas": [{"formula": "Ti3GeC2", "space_group": "P6_3/mmc", "share_of_atoms": 0.625, "formation_energy_eV_per_atom": -0.951, "structure_is_from": "the Materials Project"}, {"formula": "Ge", "share_of_atoms": 0.146}, {"formula": "W", "share_of_atoms": 0.146}, {"formula": "TiWC2", "space_group": "P6_3/mmc", "share_of_atoms": 0.083, "formation_energy_eV_per_atom": -0.61, "structure_is_from": "our own calculations"}], "energy_above_that_mixture_meV_per_atom": 35}, "structure": {"cell": {"a": 9.298, "b": 5.392, "c": 13.013, "beta": 103.82}, "sites": [["Ti", "8f", 0.1139, 0.0804, 0.093], ["Ti", "8f", 0.2176, 0.0852, 0.4071], ["W", "8f", 0.0574, 0.414, 0.9147], ["Ge", "4e", 0, 0.9022, 0.25], ["Ge", "8f", 0.1603, 0.4243, 0.2499], ["C", "4c", 0.25, 0.25, 0], ["C", "8f", 0.0848, 0.2456, 0.5]], "relaxed_in": "r²SCAN", "before_relaxation": {"source": "a calculated one from the Open Quantum Materials Database", "space_group": "C2/c", "cell": {"a": 9.306, "b": 5.388, "c": 13.143, "beta": 103.68}, "sites": [["Ti", "8f", 0.1136, 0.0802, 0.0925], ["Ti", "8f", 0.2178, 0.0854, 0.4077], ["W", "8f", 0.0575, 0.4139, 0.9143], ["Ge", "4e", 0, 0.9056, 0.25], ["Ge", "8f", 0.1623, 0.4216, 0.2498], ["C", "4c", 0.25, 0.25, 0], ["C", "8f", 0.0842, 0.2472, 0.5]]}}, "notes_on_the_results": {"notes": ["Through its 3 C, each Ti shares edges with 2 Ti and 1 W, and corners with 5 Ti (Ti–C–Ti 93 to 180°) and 4 W. Through its 3 C, W shares edges with 2 Ti and 1 W, and corners with 8 Ti and 1 W (W–C–W 180°). That count leaves out Ge.", "No lower state came from starting with parallel or opposed spins."]}, "run_times": {"relaxation_and_ground_state": ["The learned potential PET-MAD, first guess at the structure, which DFT may not use (24 atoms): 23 s on 4 vCPUs (AMD EPYC).", "r²SCAN single point, 13 runs: from 7 s (24 atoms, 36 k-points, spin-polarised) to 49 s (24 atoms, 120 k-points, spin-polarised, light settings) on 16 vCPUs, summing to 6.4 min.", "r²SCAN relaxation, 2 runs (24 atoms): 14 s (144 k-points, 6 steps) and 26 s (288 k-points, 5 steps) on 16 vCPUs (AMD EPYC).", "r²SCAN single point with band energies (24 atoms, 144 k-points, bands at 219 k-points): 28 s on 16 vCPUs (AMD EPYC).", "r²SCAN single point with density of states (24 atoms, 72 k-points, 576-point k-mesh for the density of states): 14 s on 16 vCPUs (AMD EPYC).", "r²SCAN+SOC single point with density of states (24 atoms, 72 k-points, 576-point k-mesh for the density of states): 70 s on 16 vCPUs (AMD EPYC).", "Together these used 2.4 vCPU-hours."]}}